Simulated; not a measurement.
{"formula": "PbIn2PaCl8", "space_group": "P2/m", "property": "Bader charges", "method": {"name": "r²SCAN+rVV10, with Bader's analysis of the density", "program": "our DFT code", "known_error": "In our tests on over 100 crystals, our DFT code's and VASP's mean charges of an element differed by 0.01 e in the median, and by about 0.3 e at most, in perchlorates, where our DFT code's match a calculation with all the electrons."}, "notes": ["A Bader charge is not an oxidation state: in a salt it's usually smaller, and in an alloy it also counts how the atoms share the space.", "Our own script averages the atoms' charges, and gives any maximum of the density on a bond between two like atoms of a non-metal or metalloid to those atoms.", "The values leave out spin–orbit coupling.", "The remaining notes are on the crystal's structure and ground state.", "Few compounds of Pa have been made, so a missing competing phase is likelier than usual.", "A partly filled 5f shell has several states in r²SCAN, and a calculation can end in one that is up to 0.1 eV per atom above the lowest, with another gap and another ranking of the magnetic orders.", "r²SCAN puts the filled 5f levels of protactinium too high and the empty ones too low, so the real gap may be much wider than r²SCAN's, as it was by 1.5 to 2 eV in our tests of three dioxides.", "The ground state's two gaps alone don't show whether spin–orbit coupling has inverted the bands.", "With spin–orbit coupling a gap in r²SCAN+rVV10 is usually too narrow, unless the bands are inverted, so it needn't be nearer the real one than the gap without.", "r²SCAN+rVV10 can choose the wrong magnetic order, or give one to a crystal that really has none."], "caution": "The crystal's structure or ground state is in some doubt; see the notes after the results.", "values": {"mean_charges_e": {"Pb": 1.37, "In": 0.82, "Pa": 2.49, "Cl": -0.69}, "mean_basin_volumes_Å3": {"Pb": 25.0, "In": 30.8, "Pa": 19.8, "Cl": 32.2}}, "structure": {"cell": {"a": 7.555, "b": 8.832, "c": 5.81, "beta": 102.01}, "sites": [["Pb", "1a", 0, 0, 0], ["In", "2l", 0.5, 0.2411, 0.5], ["Pa", "1b", 0, 0.5, 0], ["Cl", "2m", 0.2292, 0, 0.4547], ["Cl", "2n", 0.199, 0.5, 0.4239], ["Cl", "4o", 0.2195, 0.2711, 0.9301]], "relaxed_in": "r²SCAN+rVV10", "starting_structure": "a calculated one from the Alexandria database"}, "ground_state": {"method": "r²SCAN+rVV10", "program": "our DFT code", "energy_above_hull_meV_per_atom": 68, "magnetic_order": "ferromagnetic", "kind_of_order_is_decided_in_this_method": false}, "notes_on_the_results": {"notes": ["The basins leave out 4% of the cell, where the density is under 0.001 electrons per bohr³.", "The remaining notes are on the crystal's structure and ground state.", "The crystal's relaxation moved far from the starting structure.", "The ground state's moments on protactinium are the spins alone, without the orbital moments that spin–orbit coupling brings. The real moments on protactinium, and their order, may be quite different, or they may vanish.", "The magnetic order is undecided, since the lowest states are too close to rank with confidence."]}, "run_times": {"this_property": ["Our DFT code, r²SCAN+rVV10 single point with Bader charges (12 atoms, 126 k-points, spin-polarised): 54 s on 16 vCPUs (Intel Xeon)."]}}